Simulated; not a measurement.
{"fragment": "cyclo[CH(O)CHCH2CH2CHCH]", "formula": "C6H8O", "face": "Ir(100)", "about": "Part of a network of reactions for the thermal atomic layer deposition of Ir on itself. The slab was cut from the crystal at rev-vdW-DF2's lattice (a = 3.859 Å), and is 7.7 Å thick, with its lowest 60% of atoms held. In rev-vdW-DF2 its surface energy is 22% above that of the lowest face that was tried, (111). In rev-vdW-DF2's tests of this slab with Cl, CO and an adatom, a finer k-mesh than the energies' moved an energy of adsorption by up to 0.009 eV (0.5%), a wider cell (where the site was the same) by 0.02 eV (0.9%), and more held layers by 0.06 eV (3.3%), where the percentages are of those energies' mean size. This face is as it was cut. A real clean Ir(100) takes on a denser, nearly hexagonal top layer, which many adsorbates undo, and which wasn't calculated.", "method": "Plane-wave PAW DFT. rev-vdW-DF2 made the structures and vibrations, from starts that learned potentials proposed, and r²SCAN+rVV10, optB88-vdW and RPBE are single points on those structures. optB88-vdW is close kin to rev-vdW-DF2, so their agreement shows little, and RPBE has no dispersion, so it binds large fragments too weakly. A star marks what is adsorbed. Each fragment is alone in its cell on a clean face, where a film that grows is crowded and rough. Energies are electronic, with no zero-point energy unless they say so. The slab is Ir80, with its lowest 48 atoms held, in a cell of 1.19 nm² by 25 Å, with a dipole correction. Its k-mesh is 2×2 shifted for structures and 3×3 shifted for energies, which are extrapolated from a Gaussian smearing of 0.2 eV. Each energy had a search for lower electronic states. rev-vdW-DF2's also tested for a magnet, and the other methods have spin only where it found one. Free molecules and solids were relaxed in rev-vdW-DF2 too, in cells and meshes of their own, and each method has one cutoff for them and the slab. Atoms count as bonded within 1.22 times the sum of their covalent radii plus 0.1 Å, and hollows of different stacking aren't told apart. Wavenumbers are with the slab held still, so by the reduced mass the stretch of a bond to one of its atoms is too low, by up to about half where that atom is much the lighter.", "search": "The learned potential PET-MAD relaxed 112 starts, which were made by docking it at random sites. It then tried 96 changes to the lowest. Another learned potential relaxed 144 more starts. DFT relaxed 3 of the proposed structures.", "known_errors": ["Against 9 binding energies of H, O and small molecules on Ru, Rh and Ir, derived from measurements, the mean absolute error was 0.33 eV (29% of the mean size) in rev-vdW-DF2, 0.49 (43%) in r²SCAN+rVV10, 0.33 (29%) in optB88-vdW and 0.29 (25%) in RPBE. In rev-vdW-DF2, all of them were too strong. RPBE's error is mostly that of NH₃ and two alkanes, which it binds too weakly or not at all. In rev-vdW-DF2, 7 differences between them of over 0.2 eV (0.61 on average) were 25% off, and 100% had the right sign. So rev-vdW-DF2 missed our pass mark (0.2 eV and 25%, with differences under 50% off and 85% right in sign). Trends between faces are barely tested. No measured case had a halogen, a precursor or a large ligand, or was on Mo or a compound.", "A random 75 early fragments were searched again, about three times as hard and from another seed. In rev-vdW-DF2 that found a state over 0.1 eV lower (3% of a mean formation energy) in 6 of them, by at most 0.8 eV. The larger ones among them had had about 50 to 65 starts on PET-MAD, where later ones have 112."], "first_starts_that_became_something_else_on_PET-MAD": {"cyclo[C(O)CHCH2CH2CHCH]* + H*": 20, "cyclo[CCH(O)CHCH2CH2CH]* + H*": 9, "[CH]1[CH][CH]2[O][CH]2[CH2][CH2]1*": 6, "cyclo[CCH2CH2CHCH(O)CH]* + H*": 4, "others": 16}, "formation_energy_eV": {"reaction": "H2O(g) + 6 CH4(g) → cyclo[CH(O)CHCH2CH2CHCH]* + 9 H2(g)", "rev-vdW-DF2": 4.32, "r²SCAN+rVV10": 4.71, "optB88-vdW": 4.32, "RPBE": 7.08, "range": "2.76 eV, 54% of their mean size (0.39 eV without RPBE)", "signs": "agree"}, "in_rev-vdW-DF2": {"bonded": "O to 2 Ir; C to 1 Ir (×3)", "bonds_to_the_slab_Å": {"O1–Ir(s)": [2.08, 2.14], "C4–Ir(s)": [2.18], "C6–Ir(s)": [2.23], "C14–Ir(s)": [2.13]}, "own_bonds_Å": {"O1–C2": 1.45, "C2–C4": 1.5, "C4–C6": 1.43, "C6–C8": 1.51, "C8–C11": 1.54, "C2–C14": 1.53, "C11–C14": 1.53}, "bader_charge_e": -0.51, "bader_charges_e": {"O1": -0.92, "C2": 0.45, "C4": -0.11, "C6": -0.08, "C8": 0.04, "C11": 0.04, "C14": -0.11}, "work_function_eV": {"clean": 5.81, "with_it": 4.85}, "d_band_centre_of_the_bonded_atoms_when_clean_eV": -2.02, "largest_move_of_a_slab_atom_Å": 0.19, "wavenumbers_cm-1": "84 121 175 196 229 338 349 434 436 466 496 534 648 723 793 821 828 883 911 920 955 983 1040 1066 1075 1130 1165 1184 1237 1241 1275 1295 1308 1341 1381 1414 1420 2803 2839 2875 2924 2950 2978 3027 3043", "poses_and_their_eV_above_it_on_the_structures_mesh": [["O to 2 Ir; C to 1 Ir (×3)", 0.0], ["O to 1 Ir; C to 1 Ir (×3)", 0.19], ["O to 1 Ir; C to 1 Ir (×3)", 0.23]], "structure_Å": "O1 0.00 0.00 1.60; C2 -0.03 1.21 2.41; H3 0.04 0.84 3.46; C4 -1.35 1.89 2.20; H5 -2.23 1.27 2.43; C6 -1.46 3.30 2.32; H7 -2.46 3.70 2.51; C8 -0.33 4.14 2.87; H9 -0.67 4.54 3.84; H10 -0.17 5.04 2.23; C11 0.99 3.38 3.05; H12 1.04 3.01 4.09; H13 1.85 4.05 2.91; C14 1.14 2.15 2.14; H15 2.08 1.64 2.39; Ir(s) 1.38 -0.13 0.05; Ir(s) -1.47 -0.14 0.06; Ir(s) -1.46 2.68 0.18; Ir(s) 1.32 2.62 0.07"}, "run_times": ["a search for a fragment's poses with the learned potential PET-MAD (95 atoms): 535 s on 16 vCPUs (AMD EPYC).", "relaxations with a learned potential, and not DFT (95 atoms): 8 s on one shared H100.", "rev-vdW-DF2 relaxation of a slab, 4 runs (80 to 95 atoms): 58 to 231 s each on 16 vCPUs (AMD EPYC, Intel Xeon).", "rev-vdW-DF2 single point on a slab, with a search for lower electronic states, 3 runs (80 to 95 atoms): 29 to 835 s each on 16 vCPUs (AMD EPYC, Intel Xeon).", "r²SCAN+rVV10 single point on a slab, with a search for lower electronic states, 2 runs (80 to 95 atoms): 193 to 257 s each on 16 vCPUs (AMD EPYC).", "optB88-vdW single point on a slab, with a search for lower electronic states, 2 runs (80 to 95 atoms): 49 to 140 s each on 16 vCPUs (AMD EPYC, Intel Xeon).", "RPBE single point on a slab, with a search for lower electronic states, 2 runs (80 to 95 atoms): 56 to 204 s each on 16 vCPUs (AMD EPYC, Intel Xeon).", "rev-vdW-DF2 force constants of an adsorbate by finite differences in the DFT code, 3 runs (95 atoms): 731 to 1,971 s each on 16 vCPUs (AMD EPYC, Intel Xeon)."]}